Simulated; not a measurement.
{"formula": "CsBaMnO4", "space_group": "Pnma", "property": "Bader charges", "method": {"name": "r²SCAN+U (U = 1.7 eV on Mn), with Bader's analysis of the density", "program": "our DFT code", "known_error": "In our tests on over 100 crystals, our DFT code's and VASP's mean charges of an element differed by 0.01 e in the median, and by about 0.3 e at most, in perchlorates, where our DFT code's match a calculation with all the electrons."}, "notes": ["A Bader charge is not an oxidation state: in a salt it's usually smaller, and in an alloy it also counts how the atoms share the space.", "Our own script averages the atoms' charges, and gives any maximum of the density on a bond between two like atoms of a non-metal or metalloid to those atoms.", "The remaining notes are on the crystal's structure and ground state.", "In our tests on oxides, the gap in r²SCAN with a U missed measured ones by 0.5 eV on average, and was about as often too wide as too narrow.", "r²SCAN+U can choose the wrong magnetic order, or give one to a crystal that really has none."], "caution": "The crystal's structure or ground state is in some doubt; see the notes after the results.", "structure": {"cell": {"a": 8.113, "b": 5.946, "c": 10.507}, "sites": [["Cs", "4c", 0.1456, 0.25, 0.0837], ["Ba", "4c", 0.0014, 0.25, 0.6898], ["Mn", "4c", 0.2214, 0.25, 0.4129], ["O", "4c", 0.0138, 0.25, 0.4216], ["O", "4c", 0.2933, 0.25, 0.5648], ["O", "8d", 0.2177, 0.5134, 0.836]], "relaxed_in": "r²SCAN+U (U = 1.7 eV on Mn)", "starting_structure": "a guess, made by putting other elements into another crystal's structure, and relaxing or resizing it with learned potentials"}, "values": {"mean_charges_e": {"Cs": 0.84, "Ba": 1.65, "Mn": 1.93, "O": -1.11}, "mean_basin_volumes_Å3": {"Cs": 30.6, "Ba": 24.6, "Mn": 7.5, "O": 16.0}}, "ground_state": {"method": "r²SCAN+U", "program": "our DFT code", "energy_above_hull_meV_per_atom": 0, "magnetic_order": "ferromagnetic", "kind_of_order_is_decided_in_this_method": false}, "notes_on_the_results": {"notes": ["The remaining notes are on the crystal's structure and ground state.", "The magnetic order is undecided, since the lowest states are too close to rank with confidence.", "The gap depends on the order: in r²SCAN+U and on the same k-points, another state, with opposed spins and no net moment, has a gap that is 0.10 eV wider."]}, "run_times": {"this_property": ["Our DFT code, r²SCAN+U single point with Bader charges (28 atoms, 80 k-points, spin-polarised): 90 s on 16 vCPUs (Intel Xeon)."]}}